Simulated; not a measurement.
{"material": "P3₂21 SiO₂(01-11) on Pm-3m FeCo(110)", "what": "A dielectric film's permittivity, and the inverse capacitance of its ideal interface, calculated in r²SCAN+rVV10", "check_against_measurements": "The interface capacitance from this method failed its check against measurements, so it is only an ideal, abrupt interface's and shouldn't be taken for a real device's. On six measured capacitors it did worse than guessing, being about 60 m²/F too low for two of amorphous Al₂O₃, for which sapphire stood in, and from 7 too low to 9 too high for the others. The permittivities were far better than guessing, but also missed the bars that were set beforehand: the static one through a few crystals with soft modes, and the electronic one narrowly.", "cell": {"method": "Both lattices are from r²SCAN+rVV10 in VASP, and the electrode is strained to fit the film. This is the pair's smallest fit, whose faces needn't be those that would grow. The learned potential PET-MAD, with D3's dispersion, relaxed 32 placings and chose the endings and how the two lie. The potential has no spin, so it held the electrode rigid, with stand-ins for any Fe or Co. r²SCAN+rVV10 in our DFT code then relaxed the stack to 0.01 eV/Å, within any symmetry that it nearly had, and with the electrode's last 3 Å held where that potential left it. In DFT the electrode started as a ferromagnet. It wasn't searched for unstable modes, and nothing tests whether the two would react.", "film": {"bulk_lattice_lengths_A": [4.874, 4.874, 5.383], "atoms": 126, "thickness_between_outer_atoms_A": 22.2, "plane_at_the_interface_before_relaxing": "2 O"}, "electrode": {"bulk_lattice_lengths_A": [2.828, 2.828, 2.828], "atoms": 60, "thickness_between_outer_atoms_A": 8.1, "plane_at_the_interface_before_relaxing": "6 Fe and 6 Co", "strain_in_the_plane": "−0.5% and −1.2%"}, "shortest_distance_across": "2.01 Å, from the electrode's Fe to the film's O"}, "with_frozen_ions": {"method": "r²SCAN+rVV10, with electrons and then holes drawn in by a charged sheet over the film. The ions are frozen.", "program": "our DFT code", "no_value": "The gate changed the filling of the film's own levels by more than our limit, which is 2% of the added carriers, with both electrons and holes. That says nothing of a real stack's leakage, since this functional's gaps are too narrow and the levels may belong to the film's cut faces."}, "bulk_crystal": {"method": "The dielectric response of the film's bulk crystal in r²SCAN+rVV10, along the film's normal, at 0 K and in a fixed cell", "program": "our DFT code", "known_error": "Against measurements, the electronic value was 5% too high on average (41 crystals). The static one was a median of 5% off (43), but up to 60% too high where a mode is soft, and over three times too high in rutile.", "pressure_at_this_lattice_GPa": -0.2, "static_permittivity": 4.59, "electronic_permittivity": 2.44}, "structure": {"about": "As relaxed above. The first 126 atoms are the film's.", "cell_in_the_plane_A": [[4.874, 0.0], [0.0, 13.681]], "symbols": "O Si O O Si O O Si O O Si O O Si O O Si O O Si O O Si O O Si O O Si O O Si O O Si O O Si O O Si O O Si O O Si O O Si O O Si O O Si O O Si O O Si O O Si O O Si O O Si O O Si O O Si O O Si O O Si O O Si O O Si O O Si O O Si O O Si O O Si O O Si O O Si O O Si O O Si O O Si O O Si O O Si O O Si O Fe Co Fe Co Fe Co Fe Co Fe Co Fe Co Fe Co Fe Co Fe Co Fe Co Fe Co Fe Co Fe Co Fe Co Fe Co Fe Co Fe Co Fe Co Fe Co Fe Co Fe Co Fe Co Fe Co Fe Co Fe Co Fe Co Fe Co Fe Co Fe Co Fe Co", "positions_A": "4.17 0.89 37.66; 1.89 2.79 35.89; 4.75 5.72 36.99; 2.84 3.86 36.55; 3.27 0.20 36.65; 5.26 3.24 36.00; 2.17 1.25 35.86; 4.26 4.51 36.12; 4.02 -0.39 35.26; 4.06 4.91 34.53; 4.10 0.07 33.75; 2.21 3.08 33.94; 5.11 1.33 33.54; 3.11 4.43 33.36; 2.71 0.56 33.07; 2.12 5.60 32.88; 1.67 1.76 32.99; 3.96 3.95 32.08; 1.57 2.27 31.46; 4.09 4.41 30.53; 4.67 0.57 30.50; 5.09 5.68 30.36; 0.70 1.87 30.14; 2.65 4.82 29.95; 4.64 3.12 29.74; 1.66 6.08 29.75; 1.67 1.57 28.90; 1.58 6.40 28.17; 1.67 1.87 27.30; 4.63 4.82 27.16; 2.62 3.14 27.00; 0.69 6.11 26.86; 5.06 2.22 26.78; 2.19 0.55 26.54; 4.10 3.48 26.44; 1.65 5.85 25.59; 4.08 3.74 24.85; 1.67 6.12 23.99; 2.21 2.21 23.84; 5.06 0.55 23.69; 3.15 3.50 23.55; 5.06 6.45 23.46; 2.22 4.79 23.27; 1.67 0.86 23.14; 4.11 3.26 22.27; 1.67 1.07 21.55; 4.18 3.53 20.68; 2.32 6.46 20.33; 5.15 4.80 20.39; 0.78 0.89 20.21; 2.72 3.86 20.10; 4.76 2.21 19.97; 1.73 5.08 19.74; 1.81 0.69 18.98; 1.60 5.20 18.13; 1.63 0.90 17.38; 4.58 3.74 16.98; 2.54 2.12 16.84; 0.64 5.04 16.85; 4.94 1.17 17.10; 4.53 6.33 16.71; 4.09 2.32 16.27; 1.56 5.04 15.49; 1.73 7.73 37.67; 4.32 9.63 35.89; 2.31 12.56 36.99; 5.28 10.70 36.55; 0.83 7.04 36.65; 2.82 10.07 36.01; 4.61 8.09 35.86; 1.83 11.35 36.12; 1.59 6.45 35.26; 1.62 11.75 34.53; 1.66 6.91 33.75; 4.64 9.92 33.94; 2.67 8.17 33.54; 0.67 11.27 33.36; 5.15 7.40 33.07; 4.56 12.44 32.88; 4.10 8.60 32.99; 1.52 10.78 32.09; 4.00 9.11 31.46; 1.65 11.25 30.53; 2.24 7.40 30.48; 2.65 12.52 30.38; 3.14 8.71 30.14; 5.09 11.66 29.96; 2.20 9.96 29.74; 4.09 12.92 29.77; 4.11 8.41 28.89; 4.00 13.24 28.19; 4.10 8.71 27.29; 2.19 11.66 27.16; 5.06 9.98 26.99; 3.12 12.95 26.87; 2.62 9.06 26.78; 4.62 7.39 26.54; 1.66 10.32 26.44; 4.10 12.69 25.62; 1.65 10.57 24.84; 4.11 12.96 24.02; 4.64 9.05 23.85; 2.62 7.38 23.67; 0.70 10.34 23.55; 2.62 13.29 23.51; 4.65 11.63 23.28; 4.10 7.71 23.12; 1.62 10.09 22.26; 4.10 7.97 21.53; 1.68 10.37 20.66; 4.68 13.30 20.37; 2.65 11.64 20.39; 3.23 7.78 20.18; 5.09 10.71 20.07; 2.27 9.06 19.95; 4.10 11.94 19.74; 4.28 7.66 18.95; 3.96 12.08 18.13; 4.09 7.75 17.34; 2.13 10.58 16.92; 4.99 8.93 16.65; 3.04 11.91 16.82; 2.53 8.01 17.04; 2.03 13.19 16.63; 1.71 9.16 16.17; 3.96 11.89 15.47; 2.90 11.08 6.00; 0.47 11.08 6.00; 4.53 12.22 8.02; 3.72 9.94 8.02; 2.90 11.09 10.03; 0.46 11.09 10.03; 4.53 12.23 12.04; 3.72 9.94 12.04; 2.84 11.05 14.03; 0.45 11.12 13.98; 4.53 8.80 6.00; 2.09 8.80 6.00; 1.28 9.94 8.02; 0.47 7.66 8.02; 4.53 8.80 10.03; 2.09 8.81 10.03; 1.27 9.96 12.03; 0.47 7.67 12.06; 4.54 8.80 14.14; 2.08 8.81 13.96; 2.90 4.24 6.00; 0.47 4.24 6.00; 4.53 5.38 8.02; 3.72 3.10 8.02; 2.90 4.25 10.03; 0.47 4.25 10.03; 4.53 5.38 12.05; 3.70 3.12 12.02; 2.91 4.23 14.15; 0.42 4.20 13.96; 1.28 6.52 6.00; 3.72 6.52 6.00; 2.90 7.66 8.02; 2.09 5.38 8.02; 1.28 6.52 10.04; 3.72 6.52 10.03; 2.91 7.66 12.03; 2.09 5.39 12.06; 1.29 6.56 14.12; 3.76 6.57 13.92; 4.53 1.96 6.00; 2.09 1.96 6.00; 1.28 3.10 8.02; 0.47 0.82 8.02; 4.53 1.97 10.04; 2.09 1.96 10.03; 1.28 3.10 12.04; 0.48 0.81 12.03; 4.52 1.96 13.99; 2.10 1.96 13.98; 1.28 13.37 6.00; 3.72 13.37 6.00; 2.90 0.82 8.02; 2.09 12.22 8.02; 1.28 13.37 10.02; 3.72 13.37 10.03; 2.91 0.83 12.05; 2.09 12.23 12.05; 1.30 13.40 14.15; 3.76 13.36 13.98"}, "run_times": ["structure search with the learned potential PET-MAD and D3 (186 atoms): 488 s on 16 vCPUs (Intel Xeon).", "r²SCAN+rVV10 relaxation of the stack in our DFT code (186 atoms): 2,699 s on 32 vCPUs (AMD EPYC).", "r²SCAN+rVV10 gating of the stack with frozen ions in our DFT code, 2 runs (186 atoms): 1,617 to 1,786 s each on 60 vCPUs (Intel Xeon).", "r²SCAN+rVV10 dielectric response of the bulk crystal in our DFT code (9 atoms): 28 s on 16 vCPUs (AMD EPYC)."]}